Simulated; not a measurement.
{"formula": "SbO2F", "space_group": "Cc", "property": "band gap", "method": {"name": "HSE06, without phonons or spin–orbit coupling, but for the values that name the coupling", "program": "dft", "known_error": "In our tests on 31 oxides and halides of Zn, Cd, Ga, In, Ge, Sn or Sb, HSE06's gap was nearly always narrower than the measured one, by 0.55 eV on average."}, "notes": ["HSE06's band edges were sought on its k-mesh, at points where the ground state's bands lie at or near their edges, and where its own levels pointed to a narrower gap. So a place that symmetry doesn't fix is usually taken from those bands, and is only rough.", "The change that spin–orbit coupling makes to the gap is from HSE06 made self-consistent with it.", "Coordinates of k are in the reciprocal axes of the conventional cell."], "caution": "The crystal's structure or ground state is in some doubt; see the notes after the results.", "structure": {"cell": {"a": 8.618, "b": 5.17, "c": 5.468, "beta": 124.58}, "sites": [["Sb", "4a", 0, 0.2185, 0], ["O", "4a", 0.0665, 0.0781, 0.7489], ["O", "4a", 0.2403, 0.3804, 0.2622], ["F", "4a", 0.4315, 0.0559, 0.7495]], "relaxed_in": "r²SCAN", "starting_structure": "a calculated one from the Materials Project"}, "values": {"band_gap_eV": 3.23, "gap_type": "indirect, but nearly direct", "valence_top_at": "near k = (0, 0.29, 0)", "conduction_bottom_at": "Γ", "least_direct_gap_eV": 3.26, "least_direct_gap_at": "Γ", "band_gap_with_spin_orbit_eV": 3.24, "gap_type_with_spin_orbit": "indirect", "least_direct_gap_with_spin_orbit_eV": 3.27}, "ground_state": {"method": "r²SCAN", "program": "dft", "energy_above_hull_meV_per_atom": 24, "band_gap_eV": 2.19, "band_gap_with_spin_orbit_eV": 2.19, "magnetic_order": "none"}, "notes_on_the_results": {"notes": ["The remaining notes are on the crystal's structure and ground state.", "The crystal lies 24 meV per atom above another structure of this formula, one from our own calculations in space group P2_1/c, whose strongest bonds, judged by their lengths, form layers."]}, "run_times": {"this_property": ["HSE06 single point with band energies, 2 runs (8 atoms): 13 s (45 k-points, bands at 1 k-point) and 22 s (100 k-points, bands at 5 k-points) on 16 vCPUs (AMD EPYC).", "HSE06+SOC single point with band energies (8 atoms, 45 k-points, bands at 1 k-point): 78 s on 16 vCPUs (AMD EPYC).", "Together these used 30 vCPU-minutes."]}}